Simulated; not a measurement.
{"material": "amorphous Ge₃₀Te₄₀Se₃₀", "nominal_atomic_percent": {"Ge": 30.0, "Se": 30.0, "Te": 40.0}, "how_its_cells_were_made": "A learned potential (a NEP) cooled 6 melts of about 100 atoms (starting temperature 1200 K) at 0.7 K/ps, under 0.3 GPa, and another, PET-MAD, annealed them. VASP, in r²SCAN+rVV10 without spin, then relaxed each glass's atoms and volume at 0 K. The melts were cooled under a load, which was chosen to bring six trial glasses near their measured densities. So fast a quench leaves more disorder than a real glass has, and the composition may really crystallise or unmix.", "cell": "Number 6 of 6. One cell's values scatter about the glass's.", "atoms_in_the_cell": {"Ge": 30, "Se": 30, "Te": 40}, "structure": {"method": "A learned potential's quench, last relaxed in r²SCAN+rVV10 by our DFT code.", "cubic_cell_side_angstrom": 14.943, "positions_angstrom": {"Ge": [[7.59, 13.37, 11.78], [0.7, 3.0, 11.61], [1.59, 8.55, 14.89], [7.57, 1.87, 12.41], [12.17, 14.04, 14.66], [4.34, 7.53, 4.87], [13.07, 5.76, 4.15], [8.86, 10.3, 3.48], [14.36, 3.23, 1.56], [9.31, 7.08, 3.02], [8.09, 4.11, 0.72], [8.25, 0.24, 8.45], [12.58, 2.36, 13.13], [10.78, 11.46, 12.23], [9.13, 3.49, 3.76], [12.71, 10.19, 9.21], [12.09, 12.01, 2.56], [0.32, 1.87, 8.28], [5.6, 11.1, 3.49], [0.82, 11.02, 8.39], [14.48, 9.54, 3.07], [6.65, 13.5, 5.95], [5.8, 9.51, 12.24], [9.87, 1.13, 5.57], [1.86, 6.18, 12.87], [3.96, 11.28, 10.04], [13.95, 2.46, 4.96], [7.33, 5.58, 12.7], [3.89, 3.21, 4.78], [3.47, 11.88, 13.88]], "Se": [[7.42, 7.97, 13.11], [3.12, 12.82, 11.75], [10.88, 0.87, 13.78], [14.88, 7.26, 13.75], [13.24, 4.12, 14.58], [7.51, 5.39, 2.74], [1.44, 8.33, 2.31], [6.01, 14.82, 12.72], [7.47, 12.08, 2.43], [3.49, 7.26, 14.27], [14.45, 1.09, 12.48], [9.25, 2.25, 7.77], [0.02, 5.09, 2.91], [0.34, 11.57, 4.14], [10.93, 11.32, 4.43], [5.94, 11.24, 5.87], [9.13, 14.82, 10.64], [12.62, 4.39, 6.0], [2.18, 3.82, 13.3], [12.82, 1.89, 2.76], [1.88, 6.2, 10.53], [8.91, 12.34, 13.46], [1.92, 1.69, 10.05], [1.37, 10.8, 14.23], [12.79, 12.35, 13.14], [8.83, 2.13, 1.66], [13.15, 10.31, 1.27], [4.0, 8.94, 10.89], [5.45, 10.66, 14.28], [10.63, 13.38, 1.38]], "Te": [[14.35, 5.1, 10.7], [11.34, 8.98, 12.75], [14.79, 10.5, 10.76], [12.61, 1.77, 8.73], [3.85, 13.79, 0.7], [2.51, 9.34, 5.34], [9.98, 7.8, 10.7], [5.32, 7.37, 7.28], [6.42, 2.37, 4.88], [3.32, 12.2, 2.83], [6.59, 4.98, 6.87], [3.6, 5.44, 3.47], [6.74, 11.29, 10.37], [6.56, 14.83, 3.69], [14.11, 13.71, 3.2], [14.65, 14.41, 0.48], [5.73, 14.67, 8.14], [8.94, 8.1, 5.41], [5.63, 8.57, 2.86], [9.24, 13.53, 6.64], [9.62, 5.33, 13.96], [12.44, 0.42, 6.09], [1.97, 2.58, 1.17], [3.56, 3.3, 7.34], [9.41, 8.95, 1.29], [1.1, 14.9, 6.62], [10.73, 11.81, 9.67], [13.58, 11.28, 7.01], [11.69, 3.57, 11.04], [13.36, 8.18, 5.04], [5.84, 2.67, 10.53], [5.95, 3.79, 14.2], [9.32, 5.56, 6.54], [1.87, 8.67, 7.93], [7.02, 5.14, 10.16], [2.34, 1.41, 3.66], [11.12, 5.31, 2.47], [2.54, 13.02, 8.09], [0.99, 4.18, 7.12], [12.06, 7.67, 8.87]]}}, "density": {"method": "The volume that VASP's r²SCAN+rVV10 gave after the learned potential's quench.", "known_error": "It was about 4% under the measured density in 32 chalcogenide glasses and films.", "g_per_cm3": 4.8}, "thermal_conductivity": {"method": "Calculated by the harmonic theory of Allen and Feldman, in r²SCAN+rVV10 without spin, by our plane-wave PAW DFT code. That relaxed the cell's atoms again at its volume, to 0.003 eV/Å, and found its force constants by perturbation theory, at 300 eV and Γ. They were interpolated to 4×4×4 wavevectors, with the long-ranged forces of the Born charges. A mode's diffusivity sums its couplings to the others by the heat flux, and we gave that sum's delta function a Gaussian's standard deviation of 0.33 meV, which is four spacings of the lower half of the modes. The modes have Bose–Einstein statistics, and the structure is frozen at every temperature. Anharmonicity, the long free paths of sound waves, any electrons' heat and a film's interfaces are left out.", "known_error": "It usually reads low, and it failed its check on changes. For about 35 chalcogenide glasses and films at room temperature, it gave a median of about 0.75 of the measured value, and 0.6 to 1.15 for eight in ten. Most bulk selenides read about 0.7, as did Ge₂Sb₂Te₅, the best-measured film, while one laboratory's films and two Te-rich glasses mostly read high. It followed the changes among bulk Ge–Ga–Se glasses, but among like tellurides it did worse than assuming none. Other temperatures are unchecked, and many such glasses soften or crystallise below 600 K.", "at_300_k_w_per_m_k": 0.125, "along_x_y_and_z_at_300_k_w_per_m_k": [0.114, 0.131, 0.13], "by_temperature_w_per_m_k": {"100 K": 0.116, "150 K": 0.121, "200 K": 0.123, "250 K": 0.124, "300 K": 0.125, "400 K": 0.125, "500 K": 0.126, "600 K": 0.126}}, "dielectric_response": {"method": "Perturbation theory in r²SCAN+rVV10 by our DFT code, on one shifted k-point, with the ions' part from the harmonic modes at Γ. One soft mode can dominate that part in a cell.", "known_error": "These weren't checked against measurements, and defect levels in a quenched cell's gap can inflate them. In 99 chalcogenide cells the electronic constant was a median 6% above that of a method in VASP, and the static one 9%. In this cell, the program warned that the k-points may be too few for this response.", "electronic_dielectric_constant": 10.8, "static_dielectric_constant": 17.8, "mean_born_charges_e": {"Ge": 2.39, "Se": -1.66, "Te": -0.55}}, "run_times": ["r²SCAN+rVV10 relaxation, perturbation theory with a field and Allen–Feldman sums in our DFT code (100 atoms): 3,241 s on 16 vCPUs (AMD EPYC)."]}